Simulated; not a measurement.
{"formula": "Li8GeO6", "space_group": "P6_3cm", "property": "refractive index and optical absorption", "method": {"name": "r²SCAN by independent particles, moved to HSE06's gap, without excitons, local fields, phonons or spin–orbit coupling", "program": "dft", "known_error": "In our tests on 54 crystals with direct gaps over 1.2 eV, it missed the refractive index measured below the gap by 3% on average, while Abbe numbers were about a quarter too high, and absorption near the edge was often only half the measured."}, "notes": ["The remaining notes are on the crystal's structure and ground state.", "The gap in r²SCAN is typically 20 to 30% too narrow, by our tests."], "caution": "The crystal's structure or ground state is in some doubt; see the notes after the results.", "structure": {"cell": {"a": 5.473, "c": 10.673}, "sites": [["Li", "4b", "1/3", "2/3", 0], ["Li", "6c", 0.3125, 0, 0.1399], ["Li", "6c", 0.3969, 0, 0.7793], ["Ge", "2a", 0, 0, 0.4108], ["O", "2a", 0, 0, 0.2427], ["O", "4b", "1/3", "2/3", 0.1911], ["O", "6c", 0.3065, 0, 0.9578]], "relaxed_in": "r²SCAN", "starting_structure": "a measured one from the Crystallography Open Database"}, "values": {"refractive_index_at_long_wavelengths": 1.63, "electronic_permittivity": 2.66, "refractive_index_at_589_nm": 1.65, "birefringence_at_long_wavelengths": 0.004, "birefringence_at_589_nm": 0.005, "abbe_number": 51, "onset_of_direct_absorption_at_1_per_μm_eV": 5.56, "onset_above_band_gap_eV": 0.06, "onset_of_direct_absorption_at_10_per_μm_eV": 6.88, "direct_absorption_at_589_nm_per_μm": 0, "efficiency_of_an_ideal_solar_cell_0.5_μm_thick_by_direct_absorption_percent": 0.0}, "ground_state": {"method": "r²SCAN", "program": "dft", "energy_above_hull_meV_per_atom": 4, "magnetic_order": "none"}, "notes_on_the_results": {"notes": ["Every transition is moved up by 1.12 eV, which makes the least direct gap 5.50 eV, as in HSE06. That is also its band gap.", "The transition across r²SCAN's least direct gap, at Γ, is allowed: its Kane energy 2|p|²/m is 1.07 eV, as a mean over polarisations (1.6 across c and 0.00 along c). That is summed over the 2 transitions within about 0.03 eV of the lowest.", "Some polarisation reaches 1 per μm at 5.53 eV, and at 5.78 eV all of them do, a spread of 0.25 eV. By axis, it is first reached at 5.53 eV across c and 5.78 eV along c.", "Up to 13 eV, the mean ε₂, smoothed, has peaks of 1.2 at 7.4 eV, 3.1 at 9.1 eV, 3.0 at 10.4 eV and 2.5 at 12.2 eV.", "The onsets share the error of HSE06's gap. In our tests on crystals other than halides to which it gave 4 to 6 eV, HSE06 missed 14 measured band gaps by 0.4 eV on average, nearly always too narrow, and 28 edges of absorption by as much, either way.", "The remaining notes are on the crystal's structure and ground state.", "Learned potentials relaxed some other structures of this formula and put them higher, and DFT didn't calculate them, so one may still be lower."]}, "run_times": {"this_property": ["HSE06 single point with band energies (30 atoms, 32 k-points, bands at 2 k-points): 35 s on 16 vCPUs (AMD EPYC).", "r²SCAN single point with independent-particle optics, 2 runs (30 atoms, 75 k-points): 17 s (1 k-point for the optics, 45 empty bands) and 3.5 min (70 empty bands) on 4 vCPUs (AMD EPYC).", "Together these used 25 vCPU-minutes."]}}